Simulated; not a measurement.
{"formula": "BaPt5Ge2", "space_group": "Immm", "property": "orbital make-up of the electronic states", "method": {"name": "r²SCAN, with Löwdin's projections of the states", "program": "our DFT code", "known_error": "In our tests on 61 crystals, our DFT code and VASP agreed within 0.05 eV on a centre and 1 point on a share nine times in ten, but another choice of orbitals often changes a share by 10 to 60% of itself, and typically moves a centre by 0.1 eV, or by 0.3 for an early metal's d and 0.7 for a metal's p."}, "notes": ["Our DFT code projects the states on free atoms' orbitals, made orthogonal by Löwdin's method, and our own script averages over energy, so counts and shares are approximate.", "A shell's centre is the mean energy of the middle 80% of its filled states, over all its element's atoms, and its marks are the means around their 10% and 90% points. Its count includes its share of the bonds, so a formally empty shell has one too.", "Energies are from the Fermi level, and states are counted down to −12 eV, or −17 for Ba 5p, Ge 4s and Ge 4p. A shell may have gaps between its marks, so its centre is a mean and needn't be a level. Weight in a distant band can pull a mark far out, and the centre too.", "Densities of states are of both spins, and are converged to about 5%, except beside narrow peaks and in dips. Those at the Fermi level are averaged over about 0.1 eV, so beside a steep edge they take in its tail.", "The rest of the states lies in shells that aren't named, such as most elements' outer s, or in no orbital, as between the atoms. Most metals' empty p shells aren't projected on, so their neighbours' counts and shares take in part of that weight.", "The empty d shell of Ba is projected on for the shares, and not for the counts.", "The d shell of Ba is wide enough to take in part of the neighbours' states, so its weight at the Fermi level can be too high.", "These states are calculated without spin–orbit coupling, which would split Ba 5p and Pt 5d."], "values": {"filled_shells": {"Ba 5p": {"electrons_per_atom": 6.0, "centre_eV": -13.14, "lower_mark_eV": -13.5, "upper_mark_eV": -11.0}, "Pt 5d": {"electrons_per_atom": 9.1, "centre_eV": -3.5, "lower_mark_eV": -5.8, "upper_mark_eV": -1.6}, "Ge 4s": {"electrons_per_atom": 1.5, "centre_eV": -9.6, "lower_mark_eV": -11.7, "upper_mark_eV": -2.5}, "Ge 4p": {"electrons_per_atom": 2.9, "centre_eV": -4.7, "lower_mark_eV": -7.4, "upper_mark_eV": -0.9}}, "states_at_the_fermi_level_per_eV_per_atom": 0.33, "mean_states_per_eV_per_atom_in_ranges_from_the_fermi_level": {"−1.5 to 0 eV": 0.42, "−0.3 to 0 eV": 0.37, "0 to 0.3 eV": 0.39, "0 to 1.5 eV": 0.45}, "shares_at_the_fermi_level_percent": {"Pt 5d": 47, "Ge 4p": 24, "Ba 5d": 13, "Ge 4s": 2, "the rest": 14}, "states_at_the_fermi_level_per_eV_per_atom_of_its_element": {"Ba 5d": 0.35, "Pt 5d": 0.25, "Ge 4s": 0.028, "Ge 4p": 0.32}}, "structure": {"cell": {"a": 4.049, "b": 7.23, "c": 10.042}, "sites": [["Ba", "2a", 0, 0, 0], ["Pt", "2d", 0.5, 0, 0.5], ["Pt", "8l", 0, 0.1921, 0.3487], ["Ge", "4j", 0.5, 0, 0.2558]], "relaxed_in": "r²SCAN", "starting_structure": "a calculated one from the Open Quantum Materials Database"}, "ground_state": {"method": "r²SCAN", "program": "our DFT code", "energy_above_hull_meV_per_atom": 29, "magnetic_order": "none"}, "notes_on_the_results": {"notes": ["Within 1.5 eV of the Fermi level the density of states, per eV and atom and averaged over about 0.1 eV, is highest (0.75) at the lower end of that range. Within 1.5 eV of the Fermi level it is lowest (0.33) at the Fermi level."]}, "run_times": {"this_property": ["Our DFT code, r²SCAN single point with density of states, 2 runs (8 atoms, 10×10×10 k-mesh, 19×19×19 k-mesh for the density of states): 50 to 55 s each on 16 vCPUs (AMD EPYC).", "Of these, the runs added for the analysis of the shells (methods run: r²SCAN) used 15 vCPU-minutes.", "Of these, the runs added for the analysis of the Fermi level (methods run: r²SCAN) used 13 vCPU-minutes.", "A calculation may also rest on runs that weren't added for it."]}}